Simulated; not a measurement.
{"formula": "La2Pt4AlGe3", "space_group": "P-4m2", "property": "optical response and colour of a metal", "method": {"name": "r²SCAN", "program": "dft", "known_error": "In our tests on 21 metals, its reflectance near 633 nm missed the measured one by 4 percentage points in the median, but by 19 to 28 in copper, TiN and AuAl₂, and in an earlier test by 38 in VN."}, "notes": ["The spectrum is that of independent particles, without local fields or spin–orbit coupling. The free electrons' damping isn't calculated, but taken as 0.1 eV. The transitions between bands are smeared by 0.1 eV, and their lifetimes, which would smooth peaks and dips, are left out.", "A reflectance is a flat surface's at normal incidence, and the colour is that of its mirror reflection in daylight. They and ε are means over polarisations. The film is free-standing and has that mean ε, and the sunlight is AM1.5G. The sphere is far smaller than the wavelength, and a value for a range is a mean over photon energy. The dip is the lowest clear local minimum from 390 to 750 nm, and its place is only rough.", "r²SCAN misplaces the f levels of La, so the transitions from or to them are unreliable.", "The lowest plasmon is taken as the first energy at which ε₁ rises through zero with an ε₂ under 2, or under 5 if that zero is sharp. The strongest peak of energy loss can lie far higher. Over 8 eV ε₁ often grazes zero, so the plasmon can be many eV wide, and another zero could have counted. Its energy hasn't been tested against measurement."], "values": {"unscreened_plasma_energy_of_free_electrons_eV": 4.24, "least_unscreened_plasma_energy_over_polarisations_eV": 2.54, "polarisation_of_plasmon_and_onset": "across c", "lowest_plasmon_eV": 14.97, "interband_onset_eV": null, "reflectance_percent": {"450 nm": 44, "550 nm": 41, "633 nm": 48, "650 nm": 49}, "permittivity_at_633_nm": {"ε1": -1.4, "ε2": 11}, "dip_in_reflectance": {"wavelength_nm": 530, "reflectance_percent": 40}, "interband_ε2": {"0.5 eV": 69, "0.75 eV": 50, "1 eV": 28, "1.25 eV": 19, "1.5 eV": 15, "2 eV": 11, "3 eV": 8.6, "5 eV": 8.5}, "plasmonic_quality_−ε1/ε2_at_633_nm": 0.13, "colour_CIELAB": {"L*": 71, "a*": 5, "b*": -1, "C*": 5}, "sunlight_absorbed_by_an_opaque_piece_percent": 43, "daylight_through_a_10_nm_film_percent": 38, "width_of_hyperbolic_range_eV": 0.0, "absorption_of_a_small_sphere_in_water_um2_per_um3": {"400 to 700 nm": 21, "700 to 1350 nm": 7.6}, "mean_interband_ε2_from_800_to_2500_nm": 33}, "structure": {"cell": {"a": 4.362, "c": 10.206}, "sites": [["La", "2g", 0, 0.5, 0.2506], ["Pt", "1a", 0, 0, 0], ["Pt", "1b", 0.5, 0.5, 0], ["Pt", "2g", 0, 0.5, 0.6268], ["Al", "1c", 0.5, 0.5, 0.5], ["Ge", "1d", 0, 0, 0.5], ["Ge", "2g", 0, 0.5, 0.871]], "relaxed_in": "r²SCAN", "starting_structure": "a calculated one from the Alexandria database"}, "ground_state": {"method": "r²SCAN", "program": "dft", "energy_above_hull_meV_per_atom": 19, "magnetic_order": "none"}, "notes_on_the_results": {"notes": ["The free electrons' plasma energy is 4.24 eV (4.9 across c and 2.5 along c). The plasmon is given for light polarised across c, where the crystal conducts best. That polarisation's ε₁ first rises through zero at 1.91 eV, but with an ε₂ of 11 that is too damped to count as a plasmon. The lowest zero that is sharp, or has little loss, is the plasmon at 14.97 eV.", "Up to 8 eV, the mean ε₂ of the transitions between bands has local peaks of 13 at 2.6 eV and 10 at 4.4 eV. For light polarised across c, the ε₂ of the transitions between bands is already over 1 at 0.3 eV, the lowest energy that is looked at, so no onset is given. A clear window, in which it stays under 1 just above the plasmon, is looked for only where the plasmon lies under 5 eV.", "At 633 nm, by axis, ε is 0.70 + 11i across c and −5.7 + 9.9i along c. Depending on the polarisation, it reflects 43% across c and 57% along c, a contrast of 14 points.", "The absorption of a small sphere of it in water has no strong, clear peak between 0.5 and 5 eV, but rises to 50 μm² per μm³ by 5 eV. The sphere's plasmon needs ε₁ near −3.5 and a small ε₂.", "From 5.46 eV to 6.68 eV, ε₁ is negative for one polarisation and positive for another, and that is the widest of several such stretches. But to count as hyperbolic it has to be larger in size than ε₂ in both, and no such range is 0.05 eV wide. Within that stretch it comes nearest at 6.28 eV, where ε is 1.5 + 8.2i across c and −1.3 + 7.2i along c."]}, "run_times": {"this_property": ["r²SCAN single point with independent-particle optics (10 atoms, 294 k-points, 147-point k-mesh for the optics, 174 bands, k·p interpolation between the k-points): 1.9 min on 4 vCPUs (AMD EPYC)."]}}